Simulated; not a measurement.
{"formula": "RbLaMgS3", "space_group": "Cmcm", "property": "refractive index and optical absorption", "method": {"name": "r²SCAN+rVV10 by independent particles, moved to HSE06's gap, without excitons, local fields, phonons or spin–orbit coupling", "program": "dft", "known_error": "In our tests on 54 crystals with direct gaps over 1.2 eV, it missed the refractive index measured below the gap by 3% on average, while Abbe numbers were about a quarter too high, and absorption near the edge was often only half the measured."}, "notes": ["r²SCAN+rVV10 misplaces the f levels of La, so the transitions from or to them are unreliable.", "The onsets share the error of HSE06's gap. In our tests on 150 semiconductors to which it gave 1 to 4 eV, HSE06 missed the measured gap by 0.3 eV on average, and was up to about 1 eV too narrow in ionic ones.", "Coordinates of k are in the reciprocal axes of the conventional cell.", "The remaining notes are on the crystal's structure and ground state.", "The gap in r²SCAN+rVV10 is typically 20 to 30% too narrow, by our tests."], "structure": {"cell": {"a": 4.264, "b": 14.328, "c": 11.353}, "sites": [["Rb", "4c", 0, 0.2579, 0.25], ["La", "4a", 0, 0, 0], ["Mg", "4c", 0, 0.5368, 0.25], ["S", "4c", 0, 0.9439, 0.25], ["S", "8f", 0, 0.3766, 0.5693]], "relaxed_in": "r²SCAN+rVV10", "starting_structure": "a calculated one from the Open Quantum Materials Database"}, "values": {"refractive_index_at_long_wavelengths": 2.05, "electronic_permittivity": 4.22, "refractive_index_at_589_nm": 2.13, "refractive_index_at_589_nm_by_polarisation": {"along a": 2.19, "along b": 2.06, "along c": 2.15}, "birefringence_at_long_wavelengths": 0.11, "birefringence_at_589_nm": 0.128, "abbe_number": 18, "onset_of_direct_absorption_at_1_per_μm_eV": 4.04, "onset_above_band_gap_eV": 0.18, "onset_of_direct_absorption_at_10_per_μm_eV": 4.34, "direct_absorption_at_589_nm_per_μm": 0, "efficiency_of_an_ideal_solar_cell_0.5_μm_thick_by_direct_absorption_percent": 0.0}, "ground_state": {"method": "r²SCAN+rVV10", "program": "dft", "energy_above_hull_meV_per_atom": 80, "magnetic_order": "none"}, "notes_on_the_results": {"notes": ["Every transition is moved up by 0.57 eV, which makes the least direct gap 3.98 eV, as in HSE06. The band gap in HSE06 is 3.86 eV, and without phonons nothing is absorbed between the two.", "The transition across r²SCAN+rVV10's least direct gap, at the zone-boundary point k = (0, 1, 0), is forbidden or nearly so: its Kane energy 2|p|²/m is under 0.01 eV. The first transition at that point whose mean Kane energy is 1 eV or more lies 0.04 eV higher.", "Some polarisation reaches 1 per μm at 4.02 eV, and at 4.26 eV all of them do, a spread of 0.24 eV. By axis, it is first reached at 4.02 eV along a, 4.26 eV along b and 4.05 eV along c.", "Up to 11 eV, the mean ε₂, smoothed by 0.1 eV, has peaks of 5.3 at 5.1 eV, 5.7 at 5.9 eV and 6.3 at 7.5 eV."]}, "run_times": {"this_property": ["HSE06 single point with band energies (12 atoms, 20 k-points, bands at 6 k-points): 39 s on 16 vCPUs (Intel Xeon).", "r²SCAN+rVV10 single point with independent-particle optics (12 atoms, 81 k-points, 134 bands, k·p interpolation between the k-points): 2.0 min on 4 vCPUs (Intel Xeon).", "r²SCAN+rVV10 single point with independent-particle optics (12 atoms, 81 k-points, 1 k-point for the optics, 51 empty bands): 50 s on 4 vCPUs (Intel Xeon).", "Together these used 22 vCPU-minutes."]}}